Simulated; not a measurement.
{"material": "amorphous Hf₇₉Ta₁₆La₅ oxide", "family": "amorphous high-κ oxides", "design": {"base": "Hf", "second": "La", "second_percent": 5, "third": "Ta", "third_percent": 16, "fourth": null, "fourth_percent": 0, "nitrogen": 0}, "nominal_atomic_percent": {"Hf": 25.86, "La": 1.64, "O": 67.27, "Ta": 5.24}, "method": "One cell of this glass, which learned potentials quenched from the melt and DFT then relaxed. One cell's values scatter about the glass's. Springs kept the hot anions from pairing. So fast a quench leaves more disorder than a real glass has, and the composition may really crystallise or unmix. VASP then calculated the cells in r²SCAN+rVV10 at one k-point, without spin. A cell counts as relaxed if no force is over 0.15 eV/Å. A learned potential proposes how the ions follow a strain or a field, and directions in which it slides are pinned. That can leave one cell's modulus a fifth too high. The moduli are Voigt's averages, an upper bound. Neighbours are counted within 1.32 times the cation's usual distance to its three nearest anions, and their means are over the cations. The mean bond length averages each kind of bond's median. The formation energy is from the elements' crystals and molecules, whose runs had their own cutoff and k-meshes, with no correction. The electrons' responses are plain r²SCAN's. The spectrum is of independent electrons on a finer mesh, with the empty bands raised by HSE06's shift. Tauc's line is fitted where α is 30,000 to 200,000 per cm, and no gap is given where it ends well below the cells' lowest transitions. The index is at 633 nm, from ε∞ in a finite field, with that spectrum's dispersion.", "check_against_measurements": {"summary": "Against measurements on dense films and bulk glasses of oxides and oxynitrides, this method's mean error, and its root-mean-square error in a change, were: density 1% low and 5% (45 cases); Young's modulus 18% low and 21% (29 cases); index 1% high and 3% (34 cases); dielectric constant κ 3% low and 37% (76 cases); Tauc gap 13% low and 23% (31 cases, and 1 with no value). Over amorphous materials of all sorts, they were 1% high and 2% for 50 bond lengths, and 1% high and 13% for 53 coordination numbers. No formation energy or thermal conductivity was compared.", "properties": {"density": {"bar": "met", "least_change_taken_as_resolved": "12%"}, "Young's modulus": {"bar": "missed, with an error in a change of 21% (23% among films), against a bar of 11% and 64% for predicting no change", "least_change_taken_as_resolved": "26%"}, "refractive index": {"bar": "missed, with an error in a change of 4.1% among films, against a bar of 3.5% and 19% for predicting no change", "least_change_taken_as_resolved": "7%"}, "dielectric constant κ": {"bar": "missed, with an error in a change of 37% (45% among films), against a bar of 15% and 90% for predicting no change", "least_change_taken_as_resolved": "57%"}, "Tauc gap": {"bar": "missed, with an error in a change of 23%, against a bar of 9% and 39% for predicting no change", "least_change_taken_as_resolved": "26%"}, "mean bond length": {"bar": "missed, with an error in a change of 2.7% among films, against a bar of 2% and 22% for predicting no change", "least_change_taken_as_resolved": "4%"}, "mean coordination number": {"bar": "missed, with an error in a change of 13% (15% among films), against a bar of 10% and 69% for predicting no change", "least_change_taken_as_resolved": "17%"}}}, "atoms_in_the_cell": {"Hf": 26, "La": 1, "O": 66, "Ta": 5}, "density_g_per_cm3": 9.136, "youngs_modulus_gpa": 114.662, "mean_coordination": 6.438, "mean_bond_length_angstrom": 2.096, "formation_energy_ev_per_atom": -3.614, "static_dielectric_constant": 18.464, "refractive_index": 2.106, "tauc_gap_ev": 5.232, "bulk_modulus_gpa": 110.916, "shear_modulus_gpa": 43.181, "electronic_dielectric_constant": 4.297, "hse06_gap_between_levels_at_gamma_ev": 5.123, "failures": [], "structure_from_the_learned_potential": {"cubic_cell_side_angstrom": 10.78, "positions_angstrom": {"Hf": [[5.006, 10.248, 4.806], [7.999, 5.443, 2.293], [8.194, 6.615, 9.444], [4.901, 5.291, 2.878], [1.549, 1.207, 9.488], [4.308, 6.847, 8.476], [2.548, 4.103, 8.883], [9.296, 5.675, 6.267], [3.645, 2.348, 4.429], [3.32, 6.833, 5.37], [9.934, 4.0, 9.363], [5.03, 1.903, 7.933], [7.56, 8.334, 3.837], [6.578, 9.64, 7.602], [8.596, 1.328, 8.699], [5.77, 4.571, 6.047], [9.836, 9.406, 9.332], [2.257, 9.86, 6.563], [5.981, 4.406, 10.001], [4.153, 1.991, 1.103], [2.373, 7.378, 2.373], [7.032, 2.176, 3.283], [1.067, 7.011, 8.306], [10.005, 7.871, 1.282], [3.656, 9.45, 10.182], [10.65, 7.947, 4.659]], "La": [[1.4, 10.687, 2.088]], "O": [[2.587, 10.423, 8.545], [0.792, 2.95, 8.794], [10.644, 1.589, 3.115], [1.619, 6.825, 4.25], [6.176, 6.449, 9.35], [2.989, 0.543, 0.103], [4.114, 4.939, 4.741], [10.498, 0.52, 8.88], [4.977, 6.412, 6.611], [8.193, 1.353, 4.704], [5.493, 9.803, 0.27], [5.09, 0.061, 6.781], [6.239, 4.838, 1.283], [0.79, 6.482, 1.345], [1.967, 3.271, 5.113], [3.173, 1.159, 2.742], [1.113, 5.268, 9.798], [3.486, 8.928, 5.064], [4.1, 7.118, 3.433], [5.876, 3.752, 8.003], [6.227, 9.745, 3.146], [0.504, 9.741, 5.514], [5.165, 2.538, 10.144], [7.463, 5.343, 6.662], [10.126, 7.476, 9.964], [8.144, 10.469, 10.32], [9.335, 6.898, 3.068], [0.605, 8.585, 2.777], [9.782, 5.737, 8.263], [5.041, 8.791, 8.624], [6.019, 1.309, 1.639], [6.521, 4.033, 4.082], [2.934, 8.917, 1.256], [9.197, 9.587, 4.184], [4.302, 3.342, 2.614], [2.558, 5.561, 7.537], [8.774, 7.391, 5.396], [6.662, 6.553, 3.301], [0.271, 6.835, 6.383], [5.477, 1.345, 4.248], [8.666, 10.611, 7.071], [10.345, 4.058, 0.633], [0.507, 8.907, 8.07], [2.693, 7.911, 7.082], [2.778, 7.673, 9.599], [0.497, 1.486, 0.542], [7.975, 4.613, 9.76], [8.598, 3.496, 2.485], [3.034, 0.598, 5.367], [8.895, 2.31, 10.416], [8.387, 0.98, 1.946], [3.11, 2.192, 8.416], [10.657, 9.587, 0.408], [3.124, 5.569, 1.668], [4.694, 2.798, 6.149], [8.073, 8.442, 8.517], [9.915, 4.349, 4.921], [8.142, 8.895, 1.786], [2.546, 3.295, 0.196], [9.045, 2.973, 7.836], [10.739, 1.625, 5.717], [6.671, 0.775, 8.474], [8.414, 6.533, 0.684], [1.016, 3.879, 2.703], [6.537, 9.058, 5.623], [4.091, 5.153, 9.668]], "Ta": [[1.451, 4.665, 1.057], [9.735, 2.244, 1.382], [0.321, 3.026, 4.388], [9.497, 0.241, 5.429], [7.056, 10.367, 1.127]]}}, "structure_relaxed_by_dft": {"cubic_cell_side_angstrom": 10.7, "positions_angstrom": {"Hf": [[4.774, 10.242, 4.473], [8.009, 5.453, 2.026], [8.029, 6.544, 9.116], [4.886, 5.198, 2.891], [1.5, 1.21, 9.536], [4.211, 6.807, 8.47], [2.448, 4.033, 8.681], [9.178, 5.64, 6.203], [3.697, 2.416, 4.496], [3.27, 6.775, 5.341], [9.827, 3.975, 9.297], [4.932, 1.798, 7.9], [7.462, 8.291, 3.707], [6.364, 9.499, 7.39], [8.486, 1.341, 8.64], [5.793, 4.583, 6.188], [9.734, 9.376, 9.081], [2.344, 9.851, 6.561], [5.925, 4.298, 9.938], [4.319, 1.713, 1.138], [2.347, 7.276, 2.353], [7.093, 2.24, 3.496], [1.006, 6.999, 8.226], [9.962, 7.851, 1.106], [3.612, 9.421, 10.169], [10.525, 7.878, 4.533]], "La": [[1.484, 10.607, 2.235]], "O": [[2.545, 10.33, 8.623], [0.73, 2.906, 8.72], [10.559, 1.406, 3.3], [1.583, 6.724, 4.205], [6.038, 6.357, 9.375], [2.866, 0.522, 0.26], [4.156, 4.891, 4.761], [10.389, 0.589, 8.864], [4.936, 6.404, 6.613], [8.29, 1.407, 4.813], [5.317, 10.313, 0.314], [4.629, 10.557, 6.755], [6.168, 4.685, 1.279], [0.816, 6.442, 1.243], [1.987, 3.427, 4.96], [3.681, 0.679, 2.863], [1.116, 5.203, 9.724], [3.319, 8.881, 4.903], [4.096, 7.02, 3.408], [6.035, 3.538, 7.98], [6.143, 9.733, 2.961], [0.593, 9.666, 5.356], [5.169, 2.369, 10.057], [7.404, 5.575, 7.044], [10.056, 7.454, 9.689], [8.033, 10.434, 10.178], [9.303, 6.839, 2.897], [0.618, 8.517, 2.687], [9.79, 5.655, 8.15], [5.015, 8.713, 8.713], [6.208, 1.496, 1.79], [6.534, 4.026, 4.346], [2.997, 8.817, 1.308], [9.097, 9.489, 4.182], [4.235, 3.193, 2.617], [2.427, 5.557, 7.384], [8.608, 7.246, 5.201], [6.647, 6.475, 3.106], [0.166, 6.839, 6.291], [5.568, 1.413, 4.544], [8.801, 10.478, 7.054], [10.152, 4.17, 0.644], [0.558, 8.93, 7.883], [2.764, 7.901, 7.046], [2.687, 7.596, 9.569], [0.523, 1.471, 0.679], [7.897, 4.579, 9.749], [8.51, 3.52, 2.546], [2.872, 0.728, 5.24], [8.89, 2.285, 10.4], [8.473, 0.936, 1.975], [3.038, 2.111, 8.401], [10.64, 9.537, 0.262], [3.064, 5.406, 1.73], [4.474, 2.938, 6.296], [7.905, 8.41, 8.324], [9.778, 4.242, 4.945], [8.116, 8.889, 1.736], [2.469, 3.209, 0.119], [8.921, 2.985, 7.763], [0.138, 1.624, 5.854], [6.628, 0.676, 8.091], [8.317, 6.635, 0.475], [0.776, 3.566, 2.536], [6.355, 9.046, 5.402], [4.037, 4.976, 9.452]], "Ta": [[1.429, 4.578, 0.985], [9.746, 2.309, 1.482], [0.314, 2.947, 4.453], [9.613, 0.214, 5.408], [7.086, 10.439, 1.152]]}}, "run_times": ["melt and quench on the learned potential PET-MAD-S 1.6 (with VASP's single points, to correct its pressure), 6 runs (98 to 104 atoms): 5,066 to 7,711 s each on 4 vCPUs (AMD EPYC, Intel Xeon).", "r²SCAN+rVV10 relaxation in VASP, 6 runs (98 to 104 atoms): 325 to 2,796 s each on 16 vCPUs (AMD EPYC, Intel Xeon).", "r²SCAN response to a field in VASP, 4 runs (98 to 103 atoms): 1,797 to 2,887 s each on 16 vCPUs (AMD EPYC).", "r²SCAN+rVV10 force constants in VASP, 4 runs (98 to 103 atoms): 579 to 1,145 s each on 16 vCPUs (AMD EPYC, Intel Xeon).", "r²SCAN+rVV10 elastic constants in VASP, 6 runs (98 to 104 atoms): 930 to 1,733 s each on 16 vCPUs (AMD EPYC, Intel Xeon).", "HSE06 levels in VASP, 4 runs (98 to 103 atoms): 196 to 400 s each on 16 vCPUs (AMD EPYC, Intel Xeon).", "r²SCAN optical spectrum in VASP, 4 runs (98 to 103 atoms): 447 to 1,027 s each on 16 vCPUs (AMD EPYC, Intel Xeon)."]}